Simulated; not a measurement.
{"formula": "Mg2GeSe4", "space_group": "Pnma", "property": "relaxed structure and ground state", "method": {"name": "PBEsol", "program": "VASP 6.6.1", "in_general": "The crystal is relaxed with density functional theory in VASP, a plane-wave PAW code, using PBEsol, a GGA functional, with spin. DFT starts from a learned potential's guess (PET-MAD or PET-OMat) where that lies near the starting structure, and from the starting structure too where the guess goes far. A few collinear magnetic orders are tried wherever a moment survives, and the relaxation keeps the starting symmetry unless such an order lowers it. All this is at 0 K, for perfectly ordered crystals, without zero-point energy, spin–orbit coupling, a Hubbard U or long-range dispersion forces. VASP gives the energies, forces and stresses, and our own optimiser moves the atoms and the cell, with the stress corrected for the finite cutoff."}, "structure": {"cell": {"a": 13.433, "b": 7.822, "c": 6.312}, "sites": [["Mg", "4a", 0, 0, 0], ["Mg", "4c", 0.2309, 0.25, 0.4959], ["Ge", "4c", 0.4115, 0.25, 0.91], ["Se", "4c", 0.0721, 0.25, 0.7496], ["Se", "4c", 0.4069, 0.25, 0.2808], ["Se", "8d", 0.1692, 0.5147, 0.2429]], "relaxed_in": "PBEsol", "starting_structure": "a calculated one from the Materials Project", "before_relaxation": {"space_group": "Pnma", "cell": {"a": 13.5, "b": 7.854, "c": 6.338}, "sites": [["Mg", "4a", 0, 0, 0], ["Mg", "4c", 0.2308, 0.25, 0.4973], ["Ge", "4c", 0.4114, 0.25, 0.9104], ["Se", "4c", 0.0708, 0.25, 0.7481], ["Se", "4c", 0.4071, 0.25, 0.2784], ["Se", "8d", 0.1681, 0.5156, 0.245]]}}, "values": {"volume_Å3_per_atom": 23.68, "density_g_per_cm3": 4.38, "formation_energy_eV_per_atom": -0.83, "band_gap_eV": 1.37, "least_direct_gap_eV": 1.52, "magnetic_order": "none"}, "notes_on_the_results": {"notes": ["Relaxed Mg₂GeSe₄: space group Pnma, 28 atoms in the primitive cell, 23.68 Å³ per atom, 4.38 g/cm³", "Neighbours: Mg1 has 6 Se (2 at 2.69, 2 at 2.70 and 2 at 2.74 Å) [MgSe₆ octahedron, angles 83 to 97°]. Mg2 has 6 Se at 2.67 to 2.76 Å [MgSe₆ octahedron, angles 82 to 98°]. Ge has 4 Se (1 at 2.34 and 3 at 2.38 Å) [GeSe₄ tetrahedron, angles 101 to 117°]. Se1 has 1 Ge at 2.38 Å and 3 Mg (1 at 2.67 and 2 at 2.69 Å). Se2 has 1 Ge at 2.34 Å and 3 Mg (2 at 2.70 and 1 at 2.73 Å). Se3 has 1 Ge at 2.38 Å and 3 Mg (2 at 2.74 and 1 at 2.76 Å). The shortest Mg–Ge distance is 3.45 Å and Mg–Mg 3.91 Å.", "Formation energy: −0.830 eV per atom, from hcp Mg (space group P6_3/mmc), Ge (space group Fd-3m) and trigonal Se (space group P3_121).", "Magnetism: no moments survive from a start with parallel spins.", "Band gap (PBEsol): 1.37 eV, indirect, from Γ to a point near k = (0, 0, 0.33). The least direct gap is 1.52 eV, at a point near k = (0, 0, 0.3). Here k is in the reciprocal axes of the conventional cell."]}, "run_times": {"this_calculation": ["The learned potential PET-MAD, first guess at the structure, which DFT may not use (28 atoms): 11 s on 4 vCPUs (Intel Xeon).", "VASP, PBEsol single point, 2 runs (28 atoms): 2.2 min (8 k-points, spin-polarised, light settings) and 2.8 min (36 k-points) on 32 vCPUs (AMD EPYC).", "The learned potential PET-OMat, finite-difference Hessian to precondition DFT's relaxation (28 atoms): 13 s on 4 vCPUs (Intel Xeon).", "VASP, PBEsol relaxation (28 atoms, 8 k-points, 3 steps): 3.5 min on 32 vCPUs (AMD EPYC).", "VASP, PBEsol single point with band energies (28 atoms, 18 k-points, bands at 60 k-points): 7.2 min on 32 vCPUs (AMD EPYC).", "Together these used 8.4 vCPU-hours."]}}